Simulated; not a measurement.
{"formula": "Mg3HgO4", "space_group": "Cmmm", "property": "Seebeck coefficient against doping and temperature", "of": {"carriers": "holes"}, "method": {"name": "Boltzmann equation at a constant relaxation time, on r²SCAN's bands with spin–orbit coupling", "program": "The DFT code and BoltzTraP2 26.3.1", "known_error": "In our only tests with gaps over 1 eV in r²SCAN, on three oxides and TiCoSb, whose gaps reach 2.2 eV, it fell short of all 14 measured coefficients, typically by a third."}, "notes": ["BoltzTraP2 interpolated the bands from 432 k-points that symmetry leaves distinct, and misses further points near the edges by about 1 meV.", "Each mass is that of one parabolic band with as many holes and the same conductivity or Seebeck coefficient.", "While one sign of carrier conducts, the coefficient depends on how the relaxation time changes with energy, and not on its length. The second set of values has scattering in proportion to the density of states, which in doped crystals missed measurements by more, nearly always falling short, and sometimes had the wrong sign.", "Doping only moves the Fermi level in the static crystal's bands, which is crude at 10²¹ per cm³. Phonon drag and polarons are left out, and whether the crystal can be so doped or so heated isn't calculated.", "The remaining notes are on the crystal's structure and ground state.", "The gap in r²SCAN is typically 20 to 30% too narrow, by our tests."], "caution": "Some of these results are doubtful; see the notes after them.", "values": {"net_doping_per_cm3": [1e+18, 1e+19, 1e+20, 1e+21], "seebeck_coefficient_microvolt_per_K": {"300 K": [630, 432, 234, 58], "600 K": [697, 499, 301, 120], "900 K": [732, 553, 356, 174]}, "seebeck_coefficient_with_scattering_by_density_of_states_microvolt_per_K": {"300 K": [620, 422, 225, 42], "600 K": [672, 474, 275, 74], "900 K": [313, 501, 307, 109]}, "seebeck_coefficient_by_axis_microvolt_per_K": {"a": {"300 K": [630, 432, 234, 57], "600 K": [694, 496, 298, 113], "900 K": [734, 545, 348, 162]}, "b": {"300 K": [784, 599, 433, 321], "600 K": [1044, 846, 642, 382], "900 K": [732, 785, 586, 356]}, "c": {"300 K": [630, 432, 234, 58], "600 K": [698, 499, 302, 122], "900 K": [726, 555, 359, 177]}}, "conductivity_over_relaxation_time_1e18_per_ohm_m_s": {"300 K": [0.026, 0.26, 2.6, 24], "600 K": [0.024, 0.24, 2.4, 22], "900 K": [0.022, 0.21, 2.1, 19]}, "conductivity_over_relaxation_time_by_axis_1e18_per_ohm_m_s": {"a": {"300 K": [0.062, 0.62, 6.2, 56], "600 K": [0.057, 0.57, 5.6, 50], "900 K": [0.049, 0.49, 4.8, 42]}, "b": {"300 K": [3.7e-05, 0.00037, 0.0039, 0.21], "600 K": [0.00047, 0.0047, 0.052, 1.3], "900 K": [0.0019, 0.016, 0.17, 2.5]}, "c": {"300 K": [0.017, 0.17, 1.7, 15], "600 K": [0.015, 0.15, 1.5, 14], "900 K": [0.014, 0.14, 1.3, 12]}}, "undoped_seebeck_coefficient_microvolt_per_K": {"900 K": -403}, "undoped_seebeck_coefficient_with_scattering_by_density_of_states_microvolt_per_K": {"900 K": -658}, "undoped_seebeck_coefficient_by_axis_microvolt_per_K": {"a": {"900 K": -164}, "b": {"900 K": -692}, "c": {"900 K": -485}}, "undoped_conductivity_over_relaxation_time_1e18_per_ohm_m_s": {"900 K": 0.0058}, "undoped_conductivity_over_relaxation_time_by_axis_1e18_per_ohm_m_s": {"a": {"900 K": 0.0076}, "b": {"900 K": 0.0049}, "c": {"900 K": 0.005}}, "undoped_carriers_of_each_sign_per_cm3": {"900 K": 5.1e+16}, "fermi_level_below_the_valence_band_top_eV": {"300 K": [-0.14, -0.07, -0.01, 0.12], "600 K": [-0.31, -0.19, -0.07, 0.1], "900 K": [-0.51, -0.33, -0.15, 0.06]}, "conductivity_mass_in_electron_masses": {"300 K": [1.1, 1.1, 1.1, 1.2], "600 K": [1.2, 1.2, 1.2, 1.3], "900 K": [1.3, 1.3, 1.3, 1.5]}, "seebeck_mass_in_electron_masses": {"300 K": [2.9, 2.9, 2.8, 2.0], "600 K": [2.4, 2.4, 2.4, 2.3], "900 K": [2.5, 2.5, 2.5, 2.5]}, "highest_power_factor_over_relaxation_time_1e10_W_per_m_K2_s": {"300 K": 16, "600 K": 33, "900 K": 58}, "doping_at_that_power_factor_per_cm3": {"300 K": 2e+20, "600 K": 5e+20, "900 K": 1e+21}, "seebeck_coefficient_at_that_power_factor_microvolt_per_K": {"300 K": 169, "600 K": 162, "900 K": 174}, "gap_of_these_bands_eV": 1.21}, "structure": {"cell": {"a": 6.297, "b": 8.805, "c": 3.1}, "sites": [["Mg", "2a", 0, 0, 0], ["Mg", "4f", 0.25, 0.25, 0.5], ["Hg", "2b", 0.5, 0, 0], ["O", "4h", 0.2184, 0, 0.5], ["O", "4i", 0, 0.2371, 0]], "relaxed_in": "r²SCAN", "starting_structure": "a guess, made by putting other elements into a known structure and scaling its cell"}, "ground_state": {"method": "r²SCAN", "program": "dft", "energy_above_hull_meV_per_atom": 171, "magnetic_order": "none"}, "notes_on_the_results": {"notes": ["The undoped crystal's own electrons and holes change the coefficient by 10 μV/K or more up to 10¹⁸ per cm³ at 900 K, and the second set's often at heavier doping and lower temperature too. Those values hang on the gap, and on giving electrons and holes the same relaxation time. r²SCAN usually makes a gap too narrow. HSE06 gives these bands a gap of 2.09 eV.", "The bands have a gap of 1.21 eV, against a gap of 1.26 eV without spin–orbit coupling.", "Within 0.3 eV of their top, the valence bands have maxima at the zone-boundary point k = (0, 1, 0.5) (one valley), at the zone-boundary point k = (0.5, 0.5, 0) (2 valleys, 0.27 eV lower) and at the zone-boundary point k = (0, 1, 0.5) (one valley, 0.28 eV lower). Here k is in the reciprocal axes of the conventional cell. Valleys with a barrier of under 15 meV between them count as one.", "The undoped values hang on the gap, and the coefficient above all on the assumption that electrons and holes have the same relaxation time. At 900 K they hold only for a perfect crystal, since a real one's defects can outnumber so few carriers. At 300 and 600 K the gap is too wide for the sums to give them.", "The values without an axis are for grains of all orientations side by side. It can conduct under 5% as well along b as it does at best, so the coefficient there is of little use, and a few carriers of the other sign can set it.", "The highest power factor is sought among the dopings of 10¹⁷ to 10²¹ per cm³ that give the coefficient the carriers' own sign, and leave the Fermi level within 0.5 eV of the gap. At 900 K it is still rising at one of those limits."]}, "run_times": {"this_property": ["r²SCAN+SOC single point with band energies, 3 runs (8 atoms, 120 k-points): from 8 s (bands at 80 k-points) to 13 s (bands at 220 k-points) on 16 vCPUs (AMD EPYC), summing to 31 s.", "BoltzTraP2, band interpolation and Boltzmann transport (8 atoms, 3 bands, 432 irreducible k-points): 8 s on 4 vCPUs (AMD EPYC).", "BoltzTraP2, band interpolation and search for valleys (8 atoms, 3 bands, 432 irreducible k-points): 5 s on 4 vCPUs (AMD EPYC).", "Together these used 9.1 vCPU-minutes."]}}